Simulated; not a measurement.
{"formula": "V2Pd3", "space_group": "I4/mmm", "property": "Bader charges", "method": {"name": "r²SCAN, with Bader's analysis of the density", "program": "our DFT code", "known_error": "In our tests on over 100 crystals, our DFT code's and VASP's mean charges of an element differed by 0.01 e in the median, and by about 0.3 e at most, in perchlorates, where our DFT code's match a calculation with all the electrons."}, "notes": ["Sites are numbered by element in the order of the structure's list, and are given only where an element's atoms differ by 0.05 e or more.", "A Bader charge is not an oxidation state: in a salt it's usually smaller, and in an alloy it also counts how the atoms share the space.", "Our own script averages the atoms' charges, and gives any maximum of the density on a bond between two like atoms of a non-metal or metalloid to those atoms.", "Electrons between the atoms, as in an electride, count as an atom's unless the density has a maximum there.", "The remaining notes are on the crystal's structure and ground state.", "r²SCAN can give a metal moments that are too large, or that the real one lacks, and can choose the wrong order.", "r²SCAN's large moments on V made several metals' volumes over 5% too large in our tests."], "caution": "The crystal's structure or ground state is in some doubt; see the notes after the results.", "structure": {"cell": {"a": 2.751, "c": 19.212}, "sites": [["V", "4e", 0, 0, 0.3998], ["Pd", "2a", 0, 0, 0], ["Pd", "4e", 0, 0, 0.1956]], "relaxed_in": "r²SCAN", "starting_structure": "a calculated one from the Alexandria database"}, "values": {"mean_charges_e": {"V": 1.02, "Pd": -0.68}, "charges_of_unlike_sites_e": {"Pd1": -0.95, "Pd2": -0.54}, "mean_basin_volumes_Å3": {"V": 10.7, "Pd": 17.1}}, "ground_state": {"method": "r²SCAN", "program": "our DFT code", "energy_above_hull_meV_per_atom": 36, "magnetic_order": "antiferromagnetic"}, "notes_on_the_results": {"notes": ["The remaining notes are on the crystal's structure and ground state.", "In its magnetic order, a distortion strains the crystal by up to 0.8%, which is averaged out in the structure that is given."]}, "run_times": {"this_property": ["Our DFT code, r²SCAN single point with Bader charges (10 atoms, 784 k-points, spin-polarised): 28 s on 16 vCPUs (AMD EPYC)."]}}